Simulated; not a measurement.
{"formula": "TaMoCo4", "space_group": "P-3m1", "property": "orbital make-up of the electronic states", "method": {"name": "r²SCAN, with Löwdin's projections of the states", "program": "our DFT code", "known_error": "In our tests on 61 crystals, our DFT code and VASP agreed within 0.05 eV on a centre and 1 point on a share nine times in ten, but another choice of orbitals often changes a share by 10 to 60% of itself, and typically moves a centre by 0.1 eV, or by 0.3 for an early metal's d and 0.7 for a metal's p."}, "notes": ["Our DFT code projects the states on free atoms' orbitals, made orthogonal by Löwdin's method, and our own script averages over energy, so counts and shares are approximate.", "A shell's centre is the mean energy of the middle 80% of its filled states, over all its element's atoms, and its marks are the means around their 10% and 90% points. Its count includes its share of the bonds, so a formally empty shell has one too.", "Energies are from the Fermi level, and states are counted down to −12 eV, or −17 for Ta 5d and Mo 4d. A shell may have gaps between its marks, so its centre is a mean and needn't be a level. Weight in a distant band can pull a mark far out, and the centre too.", "Densities of states are of both spins, and are converged to about 5%, except beside narrow peaks and in dips. Those at the Fermi level are averaged over about 0.1 eV, so beside a steep edge they take in its tail.", "The rest of the states lies in shells that aren't named, such as most elements' outer s, or in no orbital, as between the atoms. Most metals' empty p shells aren't projected on, so their neighbours' counts and shares take in part of that weight.", "These states are calculated without spin–orbit coupling, which would split Ta 5d.", "The remaining notes are on the crystal's structure and ground state.", "r²SCAN puts the magnetic metals Cr, Fe and Co too low in energy beside many of their compounds, so one that has been made can seem unstable, most of all where that element is among its competing phases.", "r²SCAN can give a metal moments that are too large, or that the real one lacks, and can choose the wrong order."], "structure": {"cell": {"a": 4.741, "c": 7.757}, "sites": [["Ta", "2d", "1/3", "2/3", 0.0698], ["Mo", "2d", "1/3", "2/3", 0.4505], ["Co", "1a", 0, 0, 0], ["Co", "1b", 0, 0, 0.5], ["Co", "6i", 0.1698, 0.8302, 0.7489]], "relaxed_in": "r²SCAN", "starting_structure": "a calculated one from the Alexandria database"}, "values": {"filled_shells": {"Ta 5d": {"electrons_per_atom": 4.2, "centre_eV": -2.48, "lower_mark_eV": -5.2, "upper_mark_eV": -0.2}, "Mo 4d": {"electrons_per_atom": 5.4, "centre_eV": -2.48, "lower_mark_eV": -5.0, "upper_mark_eV": -0.5}, "Co 3d": {"electrons_per_atom": 7.7, "centre_eV": -2.86, "lower_mark_eV": -4.8, "upper_mark_eV": -0.8}}, "states_at_the_fermi_level_per_eV_per_atom": 0.97, "mean_states_per_eV_per_atom_in_ranges_from_the_fermi_level": {"−1.5 to 0 eV": 1.03, "−0.3 to 0 eV": 1.39, "0 to 0.3 eV": 0.96, "0 to 1.5 eV": 1.01}, "shares_at_the_fermi_level_percent": {"Co 3d": 56, "Ta 5d": 20, "Mo 4d": 17, "the rest": 7}, "states_at_the_fermi_level_per_eV_per_atom_of_its_element": {"Ta 5d": 1.17, "Mo 4d": 0.98, "Co 3d": 0.82}}, "ground_state": {"method": "r²SCAN", "program": "our DFT code", "energy_above_hull_meV_per_atom": 61, "magnetic_order": "ferromagnetic"}, "notes_on_the_results": {"notes": ["Within 1.5 eV of the Fermi level the density of states, per eV and atom and averaged over about 0.1 eV, is highest (1.55) at −0.20 eV. Within 1.5 eV of the Fermi level it is lowest (0.75) at −0.95 eV."]}, "run_times": {"this_property": ["Our DFT code, r²SCAN single point with density of states (12 atoms, 405 k-points, 2,304-point k-mesh for the density of states, spin-polarised): 1.8 min on 16 vCPUs (Intel Xeon)."]}}